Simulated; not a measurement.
{"formula": "HfZr2Ge2", "space_group": "P4/mbm", "property": "orbital make-up of the electronic states", "method": {"name": "r²SCAN, with Löwdin's projections of the states", "program": "our DFT code", "known_error": "In our tests on 61 crystals, our DFT code and VASP agreed within 0.05 eV on a centre and 1 point on a share nine times in ten, but another choice of orbitals often changes a share by 10 to 60% of itself, and typically moves a centre by 0.1 eV, or by 0.3 for an early metal's d and 0.7 for a metal's p."}, "notes": ["Our DFT code projects the states on free atoms' orbitals, made orthogonal by Löwdin's method, and our own script averages over energy, so counts and shares are approximate.", "A shell's centre is the mean energy of the middle 80% of its filled states, over all its element's atoms, and its marks are the means around their 10% and 90% points. Its count includes its share of the bonds, so a formally empty shell has one too.", "Energies are from the Fermi level, and states are counted down to −17 eV. A shell may have gaps between its marks, so its centre is a mean and needn't be a level. Weight in a distant band can pull a mark far out, and the centre too.", "Densities of states are of both spins, and are converged to about 5%, except beside narrow peaks and in dips. Those at the Fermi level are averaged over about 0.1 eV, so beside a steep edge they take in its tail.", "The rest of the states lies in shells that aren't named, such as most elements' outer s, or in no orbital, as between the atoms. Most metals' empty p shells aren't projected on, so their neighbours' counts and shares take in part of that weight.", "These states are calculated without spin–orbit coupling, which would split Hf 5d."], "values": {"filled_shells": {"Hf 5d": {"electrons_per_atom": 3.0, "centre_eV": -1.55, "lower_mark_eV": -5.4, "upper_mark_eV": -0.2}, "Zr 4d": {"electrons_per_atom": 3.1, "centre_eV": -1.91, "lower_mark_eV": -5.9, "upper_mark_eV": -0.3}, "Ge 4s": {"electrons_per_atom": 1.3, "centre_eV": -9.07, "lower_mark_eV": -10.5, "upper_mark_eV": -6.3}, "Ge 4p": {"electrons_per_atom": 3.0, "centre_eV": -3.02, "lower_mark_eV": -5.5, "upper_mark_eV": -1.3}}, "states_at_the_fermi_level_per_eV_per_atom": 0.72, "mean_states_per_eV_per_atom_in_ranges_from_the_fermi_level": {"−1.5 to 0 eV": 0.79, "−0.3 to 0 eV": 0.96, "0 to 0.3 eV": 0.55, "0 to 1.5 eV": 0.38}, "shares_at_the_fermi_level_percent": {"Zr 4d": 51, "Hf 5d": 33, "Ge 4p": 7, "the rest": 8}, "states_at_the_fermi_level_per_eV_per_atom_of_its_element": {"Hf 5d": 1.2, "Zr 4d": 0.92, "Ge 4s": 0.007, "Ge 4p": 0.13}}, "structure": {"cell": {"a": 7.166, "c": 3.75}, "sites": [["Hf", "2a", 0, 0, 0], ["Zr", "4h", 0.17, 0.67, 0.5], ["Ge", "4g", 0.3696, 0.8696, 0]], "relaxed_in": "r²SCAN", "starting_structure": "a calculated one from the Alexandria database"}, "ground_state": {"method": "r²SCAN", "program": "our DFT code", "energy_above_hull_meV_per_atom": 0, "magnetic_order": "none"}, "notes_on_the_results": {"notes": ["Within 1.5 eV of the Fermi level the density of states, per eV and atom and averaged over about 0.1 eV, is highest (1.27) at −1.05 eV. It stays above half of that from −1.33 to −0.78 eV. Within 1.5 eV of the Fermi level it is lowest (0.20) at +1.05 eV."]}, "run_times": {"this_property": ["Our DFT code, r²SCAN single point with density of states (10 atoms, 250 k-points, 1,458-point k-mesh for the density of states): 15 s on 16 vCPUs (AMD EPYC)."]}}